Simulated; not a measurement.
{"property": "capture of carriers at a defect's level", "host": "crystalline InGaZnO₄, with Ga and Zn ordered in rows", "formula": "InGaZnO4", "space_group": "P2/m", "defect": "Sn on a site of In next to a vacancy of Ga", "symbol": "Sn_In–v_Ga", "level": "(+2/+1)", "lies_on": "site 1 of In's 2 kinds (6 O at a mean 2.19 Å in the crystal)", "method": "Every value is calculated by DFT, and not measured, in our plane-wave PAW DFT code. Each is under its method's name: the screened hybrid HSE06; DD-r²SCAN, which is r²SCAN with a share of 1/ε∞ = 0.247 of unscreened exact exchange; the middle-range hybrid HISS; or plain r²SCAN, whose gap is too narrow. The cell has 168 sites, on r²SCAN's lattice, with one mean-value k-point and smooth cutoffs centred on 510 eV (HSE06 and HISS) and 540 eV (DD-r²SCAN and r²SCAN). Each charge's start came from a search of many sites, shapes and spins in r²SCAN and HSE06, on an earlier build. HSE06 relaxed those starts. To find two states that a downhill path joins, one charge's structure is then given the other charge and relaxed. Each method relaxed both states at those spins, and followed each along the line through the minima, with closed shells kept unpolarised. Lower electronic states were searched for at both minima's structures, and not at the other points. The points take a looser SCF tolerance than the default, which moved a test's energy by under 0.2 meV. Where the carrier leaves its orbital on the defect, the difference of the two curves is extended as a straight line. Levels have Kumagai and Oba's correction (Phys. Rev. B 89, 195205), and count from that method's own band edges. The ions beyond the cell are added, as a second vibration that a point charge displaces, to the relaxation energies, Huang–Rhys factors, light, barriers and cross-sections. Cross-sections follow Alkauskas, Yan and Van de Walle (Phys. Rev. B 90, 075202), on each method's anharmonic curves. All take HSE06's electron–phonon coupling with the bands within 26 meV of the edge, uncorrected for the cell's charge, and a point charge's Sommerfeld factor at HSE06's harmonic mean mass. That analysis is by our own code. There is no spin–orbit coupling, dispersion term, vibrational entropy or narrowing of the gap by vibrations.", "lab_check": {"result": "This kind missed most of the marks that were set before it was compared with measurements. Only its levels passed. The figures are HSE06's, mostly for Si, Ge and GaN, and no gate oxide or silicon nitride was checked.", "levels": "Passed in HSE06 and DD-r²SCAN, and missed in the other two. 55 of 57 were found, and missed by 0.13 eV on average (10% of the gap), and by up to 0.67. DD-r²SCAN's missed by 0.13, HISS's by 0.18 and r²SCAN's by 0.28. Differences within a host missed by 0.14 eV, which is 90% of their mean size, though those over 0.2 eV had the right sign in 93% of pairs. The only three in oxides (Ga₂O₃ and ZnO) were all about 0.4 eV too shallow (34 to 71% of their depth). HSE06's gaps of GaN and AlN are 8% too narrow, and the other hybrids' 5 to 16% too wide. Oxides' gaps may be further off.", "relaxation_energies": "Missed. 20 were too large by 0.17 eV on average (53% of the measured mean), as an offset and not a factor, and the other hybrids' were larger still. In GaN about 0.07 eV of that comes from how the measured ones are defined. Changes within a host were good to 28%, and those over 0.1 eV had the right sign in 96% of pairs. Ten phonon energies were 37% too low, largely as they leave out the ions beyond the cell.", "light": "Missed. All 16 energies were too low, by 0.45 eV on average (17%; DD-r²SCAN's missed by 12% and HISS's by 11%) and by up to 1.3 in ZnO, though changes over 0.2 eV within a host all had the right sign. Ten widths in GaN were within 11% on average, but their order was unreliable.", "cross_sections": "Missed badly. 30 of 44 got a value. The 16 that release under three times their relaxation energy were off by a median factor of 10, and by up to 10⁵. The other 14 were off by a median factor of about 6,000, and by up to 10¹⁰ or more, nearly all too low, as were all 7 at attractive centres.", "barriers": "Missed. The cross-sections' own had a value for only 11, which missed by 0.02 eV on average, or as much as their size. Of the 16 classical barriers on the curves, 8 were under 0.1 eV, and the rest were 0.12 to 2.3 eV. So a high barrier or a small cross-section here doesn't show that the real capture is slow."}, "known_error": "A random sample, of 69 levels of 25 defects, was repeated in HSE06 in a cell about twice as large, at one k-point. In gaps over 2 eV the levels moved by 0.3% of the gap on average, the relaxation energies by 1.5% of their mean and the barriers by 5% of theirs. In narrower gaps those were 1.3%, 7% and 27%, the last mostly in a few cases. Cross-sections typically moved under twofold, but at worst by over 10⁵ (in Ge). By the later, fuller set of those repeats, about one in nine distances between the minima, and one in seven Huang–Rhys factors, moved by 10% or more. Searching 26 crossings in all coordinates changed their barriers by about 20% of their mean, and lowered 5 by over 0.1 eV. In a small cell, VASP's HSE06 repeated 172 sums of the two relaxation energies to 0.3% of their mean in the wider gaps, and to 0.5% in the narrower. In one more it ended in another electronic state, and was 55% higher. A barrier that rests on an extended curve is rough. Searching 61 defects again, with three times the random moves, found a lower state at 7 of their 183 stable charges (4%).", "definitions": "Q is the mass-weighted distance along the straight line from the higher charge's minimum (x = 0) to the lower's (x = 1). A charge's relaxation energy is its energy at the other's structure above its own minimum. Its phonon energy is from the cell's curvature along Q about that minimum, and its Huang–Rhys factor counts the phonons in its relaxation. A barrier on the curves is the least classical energy at which the two states meet, with the carrier at its band's edge. Tunnelling or a crossing off the line can make a real activation energy far lower, and a repulsive centre's field adds to it. Marcus's is (released − λ)²/4λ, for the mean relaxation energy λ, where the two are within twofold. A capture is inverted if it releases more than the final charge's relaxation energy. Light's energies are vertical ones, between the level and that band's edge. They're given where they lie in the gap and both charges keep the carrier on the defect, and don't show that it glows. A width is at half height, for a Gaussian. It takes one vibration along the line for all those in the cell, and so is narrower than they would give wherever soft and stiff ones both take part. A cross-section is for direct capture by many phonons alone, into one final structure, and is the coefficient over √(3kT/m), with the density-of-states mass. It leaves out capture through excited or hydrogen-like states, other vibrations, Auger capture and light, so a real one can be far larger. The carrier is taken to be in its band, though many oxides trap holes by themselves. A host's atom between the sites, with an empty site beside it, has sometimes just swung aside by about 1 Å, with its bonds whole. A small v is a vacancy.", "notes_with_values_in_HSE06_unless_they_name_another_method": ["Some of these results are doubtful; see the notes after them."], "band_gap_eV": {"HSE06": 3.02, "DD-r²SCAN": 4.08, "HISS": 4.04, "r²SCAN": 1.79}, "level_above_valence_band_eV": {"HSE06": 0.93, "DD-r²SCAN": 1.44, "HISS": 1.37, "r²SCAN": 0.14}, "distance_between_the_minima_u½Å": {"HSE06": 4.23, "DD-r²SCAN": 4.96, "HISS": 5.9, "r²SCAN": 2.81}, "longest_move_of_an_atom_Å": {"HSE06": 0.61, "DD-r²SCAN": 0.77, "HISS": 0.93, "r²SCAN": 0.34}, "part_of_each_relaxation_energy_from_ions_beyond_the_cell_eV": 0.26, "states": [{"charge": 2, "net_spin_μB": 2, "structure_in_HSE06": "One O lies 0.64 Å from a 5-fold site of Ga, with 1 O at 1.20 Å. One Sn lies on a 6-fold site of In, with 6 O at 2.02 to 2.11 Å. A 4-fold site of O is empty, 1.58 Å from the O and 3.41 Å from the Sn. Those two atoms are 3.53 Å apart. Of the host's other atoms, these have drawn apart: Zn–O from 2.00 to 2.61 Å.", "relaxation_is_a_rough_one_from_an_extended_curve_in": "r²SCAN", "relaxation_energy_eV": {"HSE06": 1.11, "DD-r²SCAN": 1.22, "HISS": 1.4, "r²SCAN": 0.64}, "phonon_energy_meV": {"HSE06": 23, "DD-r²SCAN": 19, "HISS": 16, "r²SCAN": 23}, "Huang_Rhys_factor": {"HSE06": 41.0, "DD-r²SCAN": 54.0, "HISS": 75.0, "r²SCAN": 20.0}}, {"charge": 1, "net_spin_μB": 1, "structure_in_HSE06": "One O lies 0.85 Å from a 5-fold site of Ga, with 1 O at 1.33 Å. One Sn lies on a 6-fold site of In, with 6 O at 2.01 to 2.11 Å. A 4-fold site of O is empty, 1.98 Å from the O and 3.39 Å from the Sn. Those two atoms are 3.72 Å apart.", "relaxation_energy_eV": {"HSE06": 1.91, "DD-r²SCAN": 2.17, "HISS": 2.31, "r²SCAN": 1.16}, "phonon_energy_meV": {"HSE06": 34, "DD-r²SCAN": 33, "HISS": 31, "r²SCAN": 33}, "Huang_Rhys_factor": {"HSE06": 53.0, "DD-r²SCAN": 62.0, "HISS": 69.0, "r²SCAN": 31.0}}], "electron_capture": {"reaction": "Sn_In–v_Ga(+2) + e⁻ → Sn_In–v_Ga(+1)", "centre": "attractive", "energy_released_eV": {"HSE06": 2.09, "DD-r²SCAN": 2.65, "HISS": 2.67, "r²SCAN": 1.65}, "barrier_rests_on_an_extended_curve_in": "HSE06, DD-r²SCAN and r²SCAN", "barrier_on_the_curves_eV": {"HSE06": 0.0, "DD-r²SCAN": 0.03, "HISS": 0.02, "r²SCAN": 0.04}, "Marcus's_barrier_eV": {"HSE06": 0.06, "DD-r²SCAN": 0.13, "HISS": 0.09, "r²SCAN": 0.16}, "emitted_light_eV": {"HSE06": 0.18, "DD-r²SCAN": 0.47, "HISS": 0.36, "r²SCAN": 0.49}, "absorbed_light_that_frees_the_carrier_eV": {"DD-r²SCAN": 3.87}, "doubts_on_the_cross_section": "The coupling was taken at a minimum beyond the stretch over which the curves follow one orbital, so it may be another orbital's.", "direct_multiphonon_cross_section_at_300_K_cm²": {"HSE06": 1.5e-14, "DD-r²SCAN": 1e-14, "HISS": 2.2e-14}, "its_range_among_the_hybrids_in_decades": 0.3, "in_HSE06": {"coupling_eV_per_u½Å": 0.0082, "coupling_taken_at": "Sn_In–v_Ga(+1)", "Sommerfeld_factor_at_300_K": 14.0, "coefficient_at_300_K_cm³_per_s": 3.5e-07, "cross_section_cm²": {"150 K": 3.3e-14, "450 K": 8.9e-15}, "its_activation_energy_near_300_K_eV": -0.03}}, "hole_capture": {"reaction": "Sn_In–v_Ga(+1) + h⁺ → Sn_In–v_Ga(+2)", "centre": "repulsive", "energy_released_eV": {"HSE06": 0.93, "DD-r²SCAN": 1.44, "HISS": 1.37, "r²SCAN": 0.14}, "barrier_rests_on_an_extended_curve_in": "HSE06, DD-r²SCAN and HISS", "barrier_on_the_curves_eV": {"HSE06": 0.03, "DD-r²SCAN": 0.0, "HISS": 0.03}, "Marcus's_barrier_eV": {"HSE06": 0.06, "DD-r²SCAN": 0.01, "HISS": 0.03, "r²SCAN": 0.16}, "emitted_light_eV": {"DD-r²SCAN": 0.21}, "absorbed_light_that_frees_the_carrier_eV": {"HSE06": 2.84, "DD-r²SCAN": 3.61, "HISS": 3.69, "r²SCAN": 1.3}, "direct_multiphonon_cross_section_at_300_K_cm²": {"HSE06": 2.8e-19, "DD-r²SCAN": 7.1e-19, "HISS": 4.1e-19}, "its_range_among_the_hybrids_in_decades": 0.4, "in_HSE06": {"coupling_eV_per_u½Å": 0.0041, "coupling_taken_at": "Sn_In–v_Ga(+2)", "Sommerfeld_factor_at_300_K": 0.00055, "coefficient_at_300_K_cm³_per_s": 2.3e-12, "cross_section_cm²": {"150 K": 2.6e-20, "450 K": 8.1e-19}, "its_activation_energy_near_300_K_eV": 0.08}}, "agreement_between_methods": {"the_level_lies": {"in the gap's lower half": "HSE06, DD-r²SCAN, HISS and r²SCAN"}, "the_lower_barrier_on_the_curves_is": {"neither, within 0.05 eV or both too high": "HSE06, DD-r²SCAN and HISS", "the electron's": "r²SCAN"}, "the_electron's_capture_is": {"inverted": "HSE06, DD-r²SCAN, HISS and r²SCAN"}, "the_hole's_capture_is": {"not inverted": "HSE06, HISS and r²SCAN", "inverted": "DD-r²SCAN"}, "range_of_λ_among_the_hybrids_as_percent_of_its_mean": 21}, "atoms_in_HSE06": {"orbital_that_takes_the_carrier": "By Löwdin's projections at x = 0.5 and one k-point, which can make like atoms differ, it has 52% on O1 (mostly p) and 27% on O2 (mostly p), and 1% on the half of the atoms that is furthest from the defect.", "bonds_and_near_distances_that_change_most_Å_from_+2_to_+1": ["Zn3–O2 2.612 → 2.100", "Ga2–O2 2.430 → 1.927", "Ga2–O12 2.006 → 2.163", "O1–O2 1.195 → 1.330", "Zn3–O13 2.223 → 2.306", "O12–Zn4 2.070 → 1.988"], "columns": "atom | place at x = 0, in Å from the defect's middle | move to x = 1, in Å | moments at x = 0 and 1, in μB | Bader charges likewise", "nearest_atoms": ["O1 | -1.03 -0.19 -0.97 | -0.42 0.13 0.00 | 1.04 0.67 | 0.07 -0.17", "Sn1 | 0.53 0.10 2.19 | -0.01 0.00 -0.02 | 0.00 0.00 | 2.56 2.55", "O2 | -2.22 -0.02 -0.97 | -0.53 0.30 -0.06 | 0.76 0.23 | -0.19 -0.62", "O3 | -1.04 -0.82 1.32 | -0.01 0.01 -0.02 | 0.04 0.04 | -1.26 -1.25", "O4 | 0.62 -1.72 3.19 | -0.01 0.00 -0.01 | 0.00 0.00 | -1.31 -1.31", "O5 | -1.02 1.11 3.16 | 0.01 -0.01 0.02 | 0.00 0.00 | -1.31 -1.31", "O6 | 2.10 -0.76 1.08 | 0.00 0.00 -0.01 | 0.00 0.00 | -1.31 -1.31", "O7 | 2.12 1.02 3.21 | 0.00 -0.01 0.00 | 0.00 0.00 | -1.32 -1.32", "O8 | 0.56 1.88 1.06 | 0.00 0.00 0.01 | 0.00 0.00 | -1.31 -1.31", "Zn1 | 2.34 -0.97 -0.85 | 0.01 0.00 -0.01 | 0.00 0.00 | 1.33 1.33", "Zn2 | 0.56 2.24 -0.85 | -0.07 -0.07 -0.01 | 0.01 0.00 | 1.34 1.34", "Ga1 | 0.50 0.09 -3.62 | -0.01 0.00 0.01 | 0.00 0.00 | 1.95 1.95", "O9 | -1.06 -0.77 -3.37 | -0.01 -0.01 -0.02 | 0.04 0.03 | -1.30 -1.30", "O10 | 0.46 1.86 -2.95 | -0.01 0.01 -0.02 | 0.00 0.00 | -1.32 -1.33", "O11 | -1.06 -2.94 -1.25 | 0.00 -0.07 -0.03 | 0.02 0.00 | -1.29 -1.30", "Ga2 | -2.76 2.35 -0.90 | -0.01 -0.15 0.02 | 0.01 0.00 | 1.96 2.00", "O12 | -2.72 1.95 -2.86 | -0.01 0.07 -0.17 | 0.01 0.00 | -1.32 -1.33", "Zn3 | -4.62 -1.04 -0.84 | 0.18 0.09 -0.01 | 0.01 0.00 | 1.34 1.37", "O13 | -4.45 -0.89 -3.05 | -0.01 0.00 -0.10 | 0.00 0.00 | -1.32 -1.33", "O14 | 0.62 -3.71 -3.22 | 0.01 0.00 -0.04 | 0.00 0.00 | -1.34 -1.34", "Zn4 | -4.44 2.96 -3.45 | 0.01 0.00 -0.02 | 0.00 0.00 | 1.36 1.36"]}, "curves_in_HSE06": {"columns": "x | Q in u½Å | the cell's energy in eV above its own minimum, of Sn_In–v_Ga(+2) | of Sn_In–v_Ga(+1). Brackets mark a point that the curve leaves out, as one charge's electrons are changing their state there or before it, and a dash one that wasn't obtained.", "points": ["-1.42 | -6.01 | 2.599 | –", "-1.05 | -4.46 | 1.406 | –", "-0.71 | -2.99 | 0.613 | –", "-0.36 | -1.52 | 0.153 | (2.400)", "0.00 | 0.00 | 0.000 | 1.652", "0.17 | 0.71 | 0.031 | 1.220", "0.33 | 1.41 | 0.119 | 0.831", "0.50 | 2.12 | 0.262 | 0.499", "0.67 | 2.82 | 0.452 | 0.237", "0.83 | 3.53 | 0.669 | 0.064", "1.00 | 4.23 | (0.847) | 0.000", "1.25 | 5.30 | (1.117) | 0.170", "1.47 | 6.21 | (1.603) | 0.623", "1.69 | 7.13 | (2.419) | 1.409", "1.92 | 8.10 | – | 2.586"]}, "host_crystal": {"primitive_cell_Å": ["6.6346 0.0248 0.0275", "-1.6479 2.8543 0.0000", "1.6985 0.9806 8.6074"], "supercell_matrix": [[-2, -3, 1], [0, 3, -1], [-1, -3, -1]], "nearest_image_Å": 13.2, "means_over_directions_in_r²SCAN": {"optical_permittivity": 4.05, "static_permittivity": 11.9, "mean_longitudinal_optical_phonon_meV": 70}, "masses_of_one_band_and_valley_in_HSE06": {"electron": {"density_of_states": 0.25, "harmonic_mean": 0.25}, "hole": {"density_of_states": 2.1, "harmonic_mean": 1.7}}}, "notes_on_the_results": {"notes_with_values_in_HSE06_unless_they_name_another_method": ["The search for starts, in HSE06 or r²SCAN, met a state well under its own lowest Sn_In–v_Ga(+2), at this charge or another, in which the host had rearranged further or another defect had formed. That state wasn't taken as a start.", "In Sn_In–v_Ga(+2) an atom has taken another's site.", "In r²SCAN the search's lowest Sn_In–v_Ga(+1) had a net spin of 3 μB, but that method's values here are at HSE06's spin.", "When the search's Sn_In–v_Ga(+2), which is 0.48 eV above the lowest, was given an electron, it relaxed to a state 0.23 eV above the lowest Sn_In–v_Ga(+1).", "In HSE06, DD-r²SCAN and HISS the carrier changes its orbital on the defect between the minima. The curves keep to one orbital, so barriers beyond that change are less sure.", "In HSE06, DD-r²SCAN and HISS an atom moves by over 0.6 Å, so one straight vibration describes the change only roughly.", "In r²SCAN an atom ended over 0.25 Å from its start, so the values are for another structure than HSE06's."]}, "run_times": ["HSE06 relaxation and search for lower electronic states in our DFT code, 4 runs (167 atoms): 34 to 63 s each on one H100.", "HSE06 in our DFT code: both charges' relaxations, the points of both curves, and the searches for lower electronic states (167 atoms): 277 s on one H100.", "HSE06 relaxation of the perfect supercell, and band edges in the primitive cell, in our DFT code (168 atoms): 20 s on one H200.", "HSE06 electron–phonon couplings with the band edges in our DFT code (167 atoms): 190 s on one H100.", "DD-r²SCAN in our DFT code: both charges' relaxations, the points of both curves, and the searches for lower electronic states (167 atoms): 471 s on one H100.", "DD-r²SCAN relaxation of the perfect supercell, and band edges in the primitive cell, in our DFT code (168 atoms): 27 s on one H200.", "HISS in our DFT code: both charges' relaxations, the points of both curves, and the searches for lower electronic states (167 atoms): 459 s on one H100.", "HISS relaxation of the perfect supercell, and band edges in the primitive cell, in our DFT code (168 atoms): 41 s on one H200.", "r²SCAN in our DFT code: both charges' relaxations, the points of both curves, and the searches for lower electronic states (167 atoms): 1,474 s on 32 vCPUs (AMD EPYC 9755).", "r²SCAN relaxation of the perfect supercell, and band edges in the primitive cell, in our DFT code (168 atoms): 18 s on 32 vCPUs (AMD EPYC)."]}